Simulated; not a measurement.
{"formula": "ScTi2Pt3", "space_group": "P2/m", "property": "magnetic ground state among collinear orders", "method": {"name": "r²SCAN", "program": "dft", "known_error": "On metals with no moment on V to Ni or in an f shell in our tests, it told rightly whether a magnet has a net moment or is an antiferromagnet in 4 of 7, gave moments to 7 of 18 that have no magnetic order, and made weak magnets' moments several times too large. Its competing phases and elements may have used any of our builds. Put on one zero, their energies agreed within 0.13 meV per atom in nine of ten, but about one magnetic run in fifty ended in another state."}, "notes": ["The moments are spins alone, and a site's is that within a sphere whose radius is about 0.4 of its atom's shortest bond.", "A label such as Ti1 counts that element's sites, in the structure's order.", "The values with spin–orbit coupling rest on a further run, with no atom moved and the spins started along c. All the others leave it out.", "r²SCAN can give a metal moments that are too large, or that the real one lacks, and can choose the wrong order."], "caution": "Some of these results are doubtful; see the notes after them.", "values": {"magnetic_order": "antiferromagnetic", "kind_of_order_is_decided_in_this_method": true, "net_moment_μB_per_formula_unit": 0.0, "site_moments_μB": {"Sc": [0.08, -0.08], "Ti1": [0.35, -0.35], "Ti2": [0.4, -0.4], "Ti3": [0.71, -0.71]}, "with_spin_orbit": {"sizes_of_spin_moments_μB": {"Ti": {"from": 0.34, "to": 0.71}}}, "without_it_on_the_same_k_points": {"sizes_of_spin_moments_μB": {"Ti": {"from": 0.36, "to": 0.73}}}, "list_of_orders": [{"order": "the ground state's order (spins opposed in none of the Ti3–Ti3 pairs at 2.78 Å, none of the Ti2–Ti3 pairs at 3.16 Å, all of the Ti3–Ti3 pairs at 3.64 Å, all of the Ti1–Ti3 pairs at 4.73 Å and none of the Ti2–Ti2 pairs at 5.74 Å)", "energy_meV_per_magnetic_atom": -8.7}, {"order": "spins opposed in none of the Ti3–Ti3 pairs at 2.78 Å, all of the Ti2–Ti3 pairs at 3.16 Å, all of the Ti3–Ti3 pairs at 3.64 Å, none of the Ti1–Ti3 pairs at 4.73 Å and none of the Ti2–Ti2 pairs at 5.74 Å", "energy_meV_per_magnetic_atom": -5.3}, {"order": "spins opposed in none of the Ti3–Ti3 pairs at 2.78 Å, all of the Ti2–Ti3 pairs at 3.16 Å, none of the Ti3–Ti3 pairs at 3.64 Å, all of the Ti1–Ti3 pairs at 4.73 Å and none of the Ti2–Ti2 pairs at 5.74 Å", "energy_meV_per_magnetic_atom": -3.4}, {"order": "parallel spins", "energy_meV_per_magnetic_atom": 0}, {"order": "spins opposed in all of the Ti3–Ti3 pairs at 2.78 Å, none of the Ti2–Ti3 pairs at 3.16 Å, none of the Ti3–Ti3 pairs at 3.64 Å, all of the Ti1–Ti3 pairs at 4.73 Å and none of the Ti2–Ti2 pairs at 5.74 Å", "energy_meV_per_magnetic_atom": 34}]}, "structure": {"cell": {"a": 4.83, "b": 5.739, "c": 7.31, "beta": 107.02}, "sites": [["Sc", "2m", 0.2747, 0, 0.6609], ["Ti", "1a", 0, 0, 0], ["Ti", "1b", 0, 0.5, 0], ["Ti", "2n", 0.2568, 0.5, 0.6491], ["Pt", "2j", 0.5, 0.2545, 0], ["Pt", "4o", 0.2381, 0.256, 0.319]], "relaxed_in": "r²SCAN", "starting_structure": "a calculated one from the Alexandria database"}, "ground_state": {"method": "r²SCAN", "program": "dft", "energy_above_hull_meV_per_atom": 61}, "notes_on_the_results": {"notes": ["By their coarse meshes of k-points, the list's energies can be several meV off.", "Spins are parallel out to 3.16 Å, and opposed in all of the Ti3–Ti3 pairs at 3.64 Å and in all of the Ti2–Ti3 pairs at 3.75 Å. That leaves out the Ti atoms with smaller moments. The spins form (100) layers 1.2 to 2.2 Å apart, three up and three down.", "This is the lowest state found from 31 collinear starts. The list's distances and energies, per magnetic atom, are from rougher runs with fewer k-points, on the structure relaxed from parallel spins. With the two compared states relaxed and with the full k-points, this state lies 9.4 meV per magnetic atom below parallel spins. The list leaves out further states, from +0.1 up. The atoms that count as magnetic here are 3/4 of the Ti."]}}